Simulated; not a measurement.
{"formula": "Al2O3", "crystal": "Al2O3", "space_group": "R-3c", "property": "how much a point defect lowers the lattice thermal conductivity", "of": {"defect": "Zr on Al's site", "site": "12c (0, 0, 0.1482)", "charge": 0, "unpaired_electrons": 1, "guest's_distance_from_that_site_in_r²SCAN_Å": 0.18, "masses_amu": {"Zr": 91.2, "Al": 27.0}, "1e20_per_cm3_as_percent_of_the_atoms": 0.085}, "series": ["Defects on Al's site in Al2O3, at a charge of 0, as scatterers of heat", "Zr on Al's site in Al2O3, at each charge, as a scatterer of heat", "Zr on Al's site in different crystals, at a charge of 0, as a scatterer of heat"], "method": {"programs": "VASP 6.6.1 for the forces, phono3py 4.13 for three-phonon scattering and the Boltzmann equation, FourPhonon 1.3 for four-phonon scattering, and our own scripts for the sum over the three lowest branches, isotope scattering (by Tamura's formula), relaxations, force constants and T-matrix", "steps": ["The defect's spin and starting structure were taken from a separate search of ours in VASP, among several structures. By that search's energies in r²SCAN, set against HSE06's band edges, this is its stable charge for Fermi levels from 6.26 to 7.45 eV above the valence-band top, in a gap of 8.11 eV.", "It was relaxed in r²SCAN in supercells of 80 and 160 sites, and from r²SCAN's structure in HSE06 and in PBEsol in 80, each at that method's own lattice constants, with its spin held. Its distances and stretching constants are given for the large supercell in r²SCAN, and for the small one in the other two. ", "In each of those, force constants were calculated for the guest and its first neighbours, and for any far-moved or spin-bearing atoms and their neighbours, by moves of ±0.02 Å, with symmetry used for equivalent atoms. In r²SCAN's small supercell that was done for the nearest 11 atoms, out to about the second neighbours, and every method takes the outer ones' part from there. HSE06 and PBEsol take the change from the small supercell to the large one from r²SCAN. Further out, to about 8 Å, the change in the force constants comes from the defect's strain and the pure crystal's third-order constants.", "Each phonon's rate of scattering is the T-matrix's, which holds to all orders for one defect in an endless crystal (after Mingo and others, 2010). It's averaged over the defect's orientations, multiplied by the concentration, and added to the phonon's other rates. A rate that is given for a frequency is a weighted mean over the phonons within about 12% of it, each scaled to it as the fourth power (or within about 20% and as the square, for the pure crystal's). So near a sharp resonance it can be far from the rate at that very frequency. Mass and bonds interfere, so their separate parts don't add up to the whole. A resonance here is a frequency at which one scattering channel's phase shift rises through an odd multiple of π/2, where that channel scatters as strongly as it can. It may be sharp or very broad, and is counted only if the shift goes on by at least 0.1π before it falls back. The shifts are found with the crystal's spectrum smoothed over about 0.2% of its highest frequency, so a resonance that needs a sharper feature of that spectrum, such as a flat band's edge, isn't counted. In 200 tests on coarser grids of frequencies and wavevectors, 96% gave the same result within 3%. In the others the lowest resonance moved by up to 60%, or was found on only one grid.", "The pure crystal was relaxed in each method, at 0 K and with no thermal expansion. HSE06's was relaxed in r²SCAN with the hybrid's change in the forces and stress added, as found in a supercell of 80 atoms.", "Its harmonic force constants come from moving each atom by ±0.02 Å, in r²SCAN in a supercell of 160 atoms. HSE06's and PBEsol's are those, plus the method's own difference from r²SCAN in 80 atoms. Each supercell has one k-point, away from Γ, and a cutoff of 420 eV. The dipoles' long-range part has VASP's Born charges in PBEsol, and the electronic permittivity in r²SCAN from our DFT code. It's multiplied by 1.01 in HSE06 and 0.92 in PBEsol, as fitted to their distant force constants.", "Its third- and fourth-order constants were fitted to the forces in small, randomly shaken supercells, in r²SCAN and in PBEsol. HSE06 has no fit of its own. It takes r²SCAN's, with the third order multiplied by 0.99, the ratio of the two methods' cubic forces in one shaken supercell.", "The conductivity is the lattice's alone, with three-phonon, four-phonon and natural isotope scattering, and is a mean over directions unless one is named. Relaxation times were summed over a mesh of 2,535 wavevectors, except in the three lowest branches, which our own script summed over 6,000 distinct ones that crowd towards Γ. There the three- and four-phonon rates are interpolated, with the three-phonon ones near Γ calculated on meshes two and four times as fine. For longer waves than were calculated, both are taken to fall as the square of the frequency. What the full solution of the Boltzmann equation adds to the relaxation times' result was taken from a mesh of 441 wavevectors, and the tunnelling between branches was added."], "known_error": "This method missed our pass mark against measurements at 300 K. For 11 impurities that give few free carriers, r²SCAN's added thermal resistivity is typically off by a factor of 1.6, either way, where the mark was 1.5. The worst three are off by 2.5 to 3, and the conductivity itself typically by 22%. Of 21 pairs of their samples that differ clearly, 15 are in the right order. A twelfth impurity gave no result. No oxide is in that check. The change in the force constants is cut off beyond the nearest atoms, in every method alike. Against r²SCAN's own forces for a frozen sound wave, on ten dopants, that put the bonds' part of the scattering off by about 10% in the middle of the acoustic band, and by a typical factor of 1.5 (2.7 at worst) at the lowest frequencies tested, either way. Against published calculations of 12 defects, r²SCAN's added resistivity is within 40% for nine. For three shallow dopants it's about two to four times smaller than theirs, which we haven't explained."}, "results": {"r²SCAN": {"mean_conductivity_at_300_K_W_per_m_K": {"pure": 38.8, "1e17 per cm³": 38.8, "1e18 per cm³": 38.5, "1e19 per cm³": 36.4, "1e20 per cm³": 26.9, "1e21 per cm³": 12.8}, "defects_per_cm3_that_lower_it_by": {"a tenth": 1.8e+19, "half": 3.2e+20}, "with_1e20_defects_per_cm3": {"fall_at_300_K_percent": 31, "added_thermal_resistivity_at_300_K_m_K_per_kW": 11, "conductivity_at_300_K_with_part_of_the_scattering_W_per_m_K": {"the change of mass alone": 31.6, "the change of the bonds alone": 29.9}, "other_conductivities_W_per_m_K": {"across c, at 300 K": {"pure": 38.9, "with_defects": 27.4}, "along c, at 300 K": {"pure": 38.7, "with_defects": 26.0}, "at 200 K": {"pure": 76.0, "with_defects": 42.6}, "at 400 K": {"pure": 26.5, "with_defects": 20.4}, "at 600 K": {"pure": 16.7, "with_defects": 14.1}, "with boundaries that limit free paths to 20 nm, at 300 K": {"pure": 13.3, "with_defects": 10.6}, "with boundaries that limit free paths to 100 nm, at 300 K": {"pure": 22.5, "with_defects": 15.7}, "with boundaries that limit free paths to 1000 nm, at 300 K": {"pure": 32.2, "with_defects": 21.4}}, "below_which_half_of_the_heat_is_carried_by_relaxation_times_at_300_K": {"frequency_THz": {"pure": 5.1}, "free_path_nm": {"pure": 53}}, "mean_scattering_rates_of_phonons_at_300_K_per_ns": {"2 THz": {"by_the_defects": 2.1, "by_their_mass_alone": 0.5, "by_their_bonds_alone": 1.4, "in_the_pure_crystal": 33}, "3 THz": {"by_the_defects": 17, "by_their_mass_alone": 3.7, "by_their_bonds_alone": 8.3, "in_the_pure_crystal": 75}, "4 THz": {"by_the_defects": 210, "by_their_mass_alone": 23, "by_their_bonds_alone": 32, "in_the_pure_crystal": 130}, "6 THz": {"by_the_defects": 230, "by_their_mass_alone": 210, "by_their_bonds_alone": 180, "in_the_pure_crystal": 260}, "8 THz": {"by_the_defects": 150, "by_their_mass_alone": 85, "by_their_bonds_alone": 150, "in_the_pure_crystal": 360}, "12 THz": {"by_the_defects": 160, "by_their_mass_alone": 42, "by_their_bonds_alone": 140, "in_the_pure_crystal": 350}}}, "lowest_resonance": {"frequency_THz": 4.2}, "the_guest's_neighbours": [{"to": "1 O", "distance_Å": 1.99, "stretching_constant_eV_per_Å2": 16.0}, {"to": "1 O", "distance_Å": 2.07, "stretching_constant_eV_per_Å2": 14.1}, {"to": "1 O", "distance_Å": 2.08, "stretching_constant_eV_per_Å2": 12.8}, {"to": "1 O", "distance_Å": 2.18, "stretching_constant_eV_per_Å2": 7.4}, {"to": "1 O", "distance_Å": 2.19, "stretching_constant_eV_per_Å2": 4.4}, {"to": "1 O", "distance_Å": 2.2, "stretching_constant_eV_per_Å2": 6.2}], "Al's_neighbours_in_the_pure_crystal": [{"to": "3 O", "distance_Å": 1.85, "stretching_constant_eV_per_Å2": 6.7}, {"to": "3 O", "distance_Å": 1.97, "stretching_constant_eV_per_Å2": 1.5}], "principal_stiffnesses_against_moving_that_atom_alone_eV_per_Å2": {"Zr": [22.5, 31.4, 34.0], "Al in the pure crystal": [20.3, 23.0, 23.0]}}, "HSE06": {"mean_conductivity_at_300_K_W_per_m_K": {"pure": 36.7, "1e17 per cm³": 36.6, "1e18 per cm³": 36.4, "1e19 per cm³": 34.5, "1e20 per cm³": 26.0, "1e21 per cm³": 12.6}, "defects_per_cm3_that_lower_it_by": {"a tenth": 2e+19, "half": 3.5e+20}, "with_1e20_defects_per_cm3": {"fall_at_300_K_percent": 29, "added_thermal_resistivity_at_300_K_m_K_per_kW": 11, "conductivity_at_300_K_with_part_of_the_scattering_W_per_m_K": {"the change of mass alone": 30.1, "the change of the bonds alone": 28.8}, "other_conductivities_W_per_m_K": {"across c, at 300 K": {"pure": 36.7, "with_defects": 26.4}, "along c, at 300 K": {"pure": 36.6, "with_defects": 25.2}, "at 200 K": {"pure": 71.3, "with_defects": 41.1}, "at 400 K": {"pure": 25.2, "with_defects": 19.6}, "at 600 K": {"pure": 15.9, "with_defects": 13.6}, "with boundaries that limit free paths to 20 nm, at 300 K": {"pure": 12.9, "with_defects": 10.3}, "with boundaries that limit free paths to 100 nm, at 300 K": {"pure": 21.5, "with_defects": 15.3}, "with boundaries that limit free paths to 1000 nm, at 300 K": {"pure": 30.5, "with_defects": 20.7}}, "below_which_half_of_the_heat_is_carried_by_relaxation_times_at_300_K": {"frequency_THz": {"pure": 5.1}, "free_path_nm": {"pure": 51}}, "mean_scattering_rates_of_phonons_at_300_K_per_ns": {"2 THz": {"by_the_defects": 2.1, "by_their_mass_alone": 0.52, "by_their_bonds_alone": 1.4, "in_the_pure_crystal": 35}, "3 THz": {"by_the_defects": 17, "by_their_mass_alone": 3.9, "by_their_bonds_alone": 8.4, "in_the_pure_crystal": 80}, "4 THz": {"by_the_defects": 190, "by_their_mass_alone": 25, "by_their_bonds_alone": 32, "in_the_pure_crystal": 140}, "6 THz": {"by_the_defects": 220, "by_their_mass_alone": 200, "by_their_bonds_alone": 170, "in_the_pure_crystal": 280}, "8 THz": {"by_the_defects": 150, "by_their_mass_alone": 81, "by_their_bonds_alone": 140, "in_the_pure_crystal": 380}, "12 THz": {"by_the_defects": 160, "by_their_mass_alone": 40, "by_their_bonds_alone": 140, "in_the_pure_crystal": 380}}}, "lowest_resonance": {"frequency_THz": 4.2}, "the_guest's_neighbours": [{"to": "1 O", "distance_Å": 1.98, "stretching_constant_eV_per_Å2": 16.2}, {"to": "1 O", "distance_Å": 2.06, "stretching_constant_eV_per_Å2": 14.3}, {"to": "1 O", "distance_Å": 2.08, "stretching_constant_eV_per_Å2": 13.0}, {"to": "1 O", "distance_Å": 2.17, "stretching_constant_eV_per_Å2": 7.6}, {"to": "1 O", "distance_Å": 2.18, "stretching_constant_eV_per_Å2": 4.5}, {"to": "1 O", "distance_Å": 2.19, "stretching_constant_eV_per_Å2": 6.5}], "Al's_neighbours_in_the_pure_crystal": [{"to": "3 O", "distance_Å": 1.85, "stretching_constant_eV_per_Å2": 6.4}, {"to": "3 O", "distance_Å": 1.97, "stretching_constant_eV_per_Å2": 1.4}], "principal_stiffnesses_against_moving_that_atom_alone_eV_per_Å2": {"Zr": [23.7, 31.1, 33.8], "Al in the pure crystal": [19.9, 22.7, 22.7]}}, "PBEsol": {"mean_conductivity_at_300_K_W_per_m_K": {"pure": 35.9, "1e17 per cm³": 35.9, "1e18 per cm³": 35.6, "1e19 per cm³": 33.7, "1e20 per cm³": 25.1, "1e21 per cm³": 12.1}, "defects_per_cm3_that_lower_it_by": {"a tenth": 1.8e+19, "half": 3.3e+20}, "with_1e20_defects_per_cm3": {"fall_at_300_K_percent": 30, "added_thermal_resistivity_at_300_K_m_K_per_kW": 12, "conductivity_at_300_K_with_part_of_the_scattering_W_per_m_K": {"the change of mass alone": 29.5, "the change of the bonds alone": 27.9}, "other_conductivities_W_per_m_K": {"across c, at 300 K": {"pure": 36.1, "with_defects": 25.7}, "along c, at 300 K": {"pure": 35.5, "with_defects": 24.1}, "at 200 K": {"pure": 69.5, "with_defects": 39.5}, "at 400 K": {"pure": 24.7, "with_defects": 19.0}, "at 600 K": {"pure": 15.6, "with_defects": 13.2}, "with boundaries that limit free paths to 20 nm, at 300 K": {"pure": 12.7, "with_defects": 10.2}, "with boundaries that limit free paths to 100 nm, at 300 K": {"pure": 21.2, "with_defects": 14.9}, "with boundaries that limit free paths to 1000 nm, at 300 K": {"pure": 29.9, "with_defects": 20.1}}, "below_which_half_of_the_heat_is_carried_by_relaxation_times_at_300_K": {"frequency_THz": {"pure": 5.0}, "free_path_nm": {"pure": 49}}, "mean_scattering_rates_of_phonons_at_300_K_per_ns": {"2 THz": {"by_the_defects": 2.4, "by_their_mass_alone": 0.58, "by_their_bonds_alone": 1.6, "in_the_pure_crystal": 36}, "3 THz": {"by_the_defects": 23, "by_their_mass_alone": 4.4, "by_their_bonds_alone": 9.8, "in_the_pure_crystal": 81}, "4 THz": {"by_the_defects": 250, "by_their_mass_alone": 30, "by_their_bonds_alone": 39, "in_the_pure_crystal": 140}, "6 THz": {"by_the_defects": 200, "by_their_mass_alone": 170, "by_their_bonds_alone": 180, "in_the_pure_crystal": 280}, "8 THz": {"by_the_defects": 140, "by_their_mass_alone": 76, "by_their_bonds_alone": 130, "in_the_pure_crystal": 360}, "12 THz": {"by_the_defects": 150, "by_their_mass_alone": 37, "by_their_bonds_alone": 140, "in_the_pure_crystal": 380}}}, "lowest_resonance": {"frequency_THz": 4.0}, "the_guest's_neighbours": [{"to": "1 O", "distance_Å": 1.98, "stretching_constant_eV_per_Å2": 16.2}, {"to": "1 O", "distance_Å": 2.06, "stretching_constant_eV_per_Å2": 13.5}, {"to": "1 O", "distance_Å": 2.08, "stretching_constant_eV_per_Å2": 12.3}, {"to": "1 O", "distance_Å": 2.18, "stretching_constant_eV_per_Å2": 7.0}, {"to": "1 O", "distance_Å": 2.18, "stretching_constant_eV_per_Å2": 4.1}, {"to": "1 O", "distance_Å": 2.2, "stretching_constant_eV_per_Å2": 6.1}], "Al's_neighbours_in_the_pure_crystal": [{"to": "3 O", "distance_Å": 1.86, "stretching_constant_eV_per_Å2": 6.4}, {"to": "3 O", "distance_Å": 1.97, "stretching_constant_eV_per_Å2": 1.6}], "principal_stiffnesses_against_moving_that_atom_alone_eV_per_Å2": {"Zr": [21.6, 29.7, 32.2], "Al in the pure crystal": [19.0, 21.7, 21.7]}}}, "agreement": "At 300 K, 1e20 of these defects per cm³ lower the mean conductivity by 31% in r²SCAN, 29% in HSE06 and 30% in PBEsol. So the methods agree closely on the added resistivity, whose largest value is 1.06 times the smallest. Beside that of the Al that it replaces, the guest's mean stiffness is 33% higher in r²SCAN, 36% higher in HSE06 and 34% higher in PBEsol. In every method the changes of mass and of the bonds scatter about equally. The lowest resonance is at 4.2 THz in r²SCAN, 4.2 THz in HSE06 and 4.0 THz in PBEsol.", "structure": {"host": {"cell_in_Å": {"r²SCAN": {"a": 4.754, "c": 12.98}, "HSE06": {"a": 4.751, "c": 12.973}, "PBEsol": {"a": 4.773, "c": 13.008}}, "sites_in_r²SCAN": [["Al", "12c", 0.0, 0.0, 0.1482], ["O", "18e", 0.3063, 0.0, 0.25]], "starting_structure": "a measured one from the Crystallography Open Database"}, "the_guest's_place_in_r²SCAN_as_fractions_of_the_cell": [0.985, 0.994, 0.135], "nearby_atoms_in_r²SCAN_in_Å_from_the_guest_with_x_along_a_and_y_in_the_plane_of_a_and_b": [["Zr", 0.0, 0.0, 0.0], ["O", -1.85, 0.14, -0.73], ["O", 0.93, -1.7, -0.72], ["O", 1.12, 1.6, -0.72], ["O", -0.66, -1.35, 1.58], ["O", 1.56, 0.06, 1.54], ["O", -0.75, 1.35, 1.57], ["Al", 0.05, 0.03, 2.83], ["Al", 0.08, -2.78, 0.66], ["Al", -2.39, 1.44, 0.68], ["Al", 2.47, 1.44, 0.65], ["O", -1.39, -2.71, -0.67]]}, "notes": {"on all the methods": ["These values are for this defect alone, spread at random, with no clusters or precipitates. The higher concentrations may be far more than the crystal can dissolve.", "Scattering by the defect's spin, or by its hopping between equivalent distortions, is left out.", "Spin–orbit coupling is left out.", "In r²SCAN, the added resistivity at 1e20 per cm³ changes by 0.35% without the finest mesh of wavevectors, by relaxation times, and by 2.9% if the second neighbours' own force constants come from the strain alone.", "One of the pure crystal's shear moduli can be found from its long waves in two ways, which elasticity requires to agree. As speeds of sound, they differ by 7% in r²SCAN, probably from errors in the supercell's most distant force constants. ", "The pure crystal's own force constants and scattering rates were calculated once beforehand, in 304 core-hours, which the runs below leave out."], "on PBEsol": ["Its highest filled level lies only 0.30 eV below the lowest empty one of that spin. The force constants are sensitive to that gap, and phonons may also scatter by exciting the electrons, which is left out."]}, "run_times": ["r²SCAN relaxation in VASP (80 atoms): 772 s on 16 vCPUs (Intel Xeon).", "r²SCAN force constants in VASP, 3 runs (80 atoms): 1,676 to 2,377 s each on 16 vCPUs (AMD EPYC, Intel Xeon).", "the change in the force constants, and the supercell's stability, 4 runs: 1 to 2 s each on 4 vCPUs (AMD EPYC, Intel Xeon).", "r²SCAN relaxation in VASP (160 atoms): 1,364 s on 32 vCPUs (AMD EPYC).", "r²SCAN force constants in VASP, 7 runs (160 atoms): 1,026 to 4,133 s each on 32 vCPUs (AMD EPYC, Intel Xeon).", "the T-matrix, and the Boltzmann equation in phono3py, 3 runs: 178 to 310 s each on 16 vCPUs (AMD EPYC, Intel Xeon).", "the scattering's phase shifts, for any resonances, 3 runs: 64 to 90 s each on 16 vCPUs (AMD EPYC, Intel Xeon).", "HSE06 relaxation in VASP (80 atoms): 1,225 s on 16 vCPUs (AMD EPYC).", "HSE06 single point, with the orbitals' phases, in VASP (80 atoms): 581 s on 16 vCPUs (AMD EPYC).", "HSE06 force constants in VASP, 7 runs (80 atoms): 3,387 to 5,424 s each on 16 vCPUs (AMD EPYC, Intel Xeon).", "PBEsol relaxation in VASP (80 atoms): 145 s on 16 vCPUs (Intel Xeon).", "PBEsol force constants in VASP (80 atoms): 1,401 s on 16 vCPUs (Intel Xeon)."]}